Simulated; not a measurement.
{"formula": "Zn2PN3", "space_group": "Cmc2_1", "property": "relaxed structure and ground state", "method": {"name": "r²SCAN+rVV10", "program": "dft", "in_general": "The crystal is relaxed with density functional theory in a plane-wave PAW code, using r²SCAN+rVV10, with spin. That is r²SCAN, a meta-GGA functional, with the nonlocal rVV10 term for dispersion forces. DFT starts from a learned potential's guess (PET-MAD or PET-OMat) where that lies near the starting structure, and from the starting structure too where the guess goes far. A few collinear magnetic orders are tried wherever a moment survives, and the relaxation keeps the starting symmetry unless such an order lowers it. All this is at 0 K, for perfectly ordered crystals, without zero-point energy, spin–orbit coupling or a Hubbard U."}, "structure": {"cell": {"a": 9.305, "b": 5.435, "c": 4.921}, "sites": [["Zn", "8b", 0.1648, 0.1593, 0], ["P", "4a", 0, 0.34, 0.4877], ["N", "4a", 0, 0.3806, 0.8343], ["N", "8b", 0.1447, 0.1957, 0.4043]], "relaxed_in": "r²SCAN+rVV10", "starting_structure": "a calculated one from the Materials Project", "before_relaxation": {"space_group": "Cmc2_1", "cell": {"a": 9.332, "b": 5.45, "c": 4.93}, "sites": [["Zn", "8b", 0.1648, 0.1592, 0], ["P", "4a", 0, 0.3404, 0.4871], ["N", "4a", 0, 0.3821, 0.8326], ["N", "8b", 0.1441, 0.1962, 0.4048]]}}, "values": {"volume_Å3_per_atom": 10.37, "density_g_per_cm3": 5.44, "formation_energy_eV_per_atom": -0.601, "cohesive_energy_eV_per_atom": 4.15, "band_gap_eV": 3.13, "least_direct_gap_eV": 3.85, "magnetic_order": "none"}, "notes_on_the_results": {"notes": ["Relaxed Zn₂PN₃: space group Cmc2_1, 12 atoms in the primitive cell, 10.37 Å³ per atom, 5.44 g/cm³", "Neighbours: Zn has 4 N at 1.99 to 2.11 Å [ZnN₄ tetrahedron, angles 105 to 114°]. P has 4 N (2 at 1.61, 1 at 1.70 and 1 at 1.72 Å). N1 has 2 P at 1.70 and 1.72 Å (124° apart) and 2 Zn at 2.11 Å. N2 has 1 P at 1.61 Å and 3 Zn (1 at 1.99, 1 at 2.00 and 1 at 2.01 Å). The shortest Zn–Zn distance is 3.01 Å.", "Formation energy: −0.601 eV per atom, from hcp Zn (space group P6_3/mmc), black P (space group Cmce; measured enthalpies usually start from red P or else from white P, which lies higher) and N₂ molecules.", "Magnetism: no moments survive from a start with parallel spins.", "Band gap (r²SCAN+rVV10): 3.13 eV, indirect, from a point near k = (1, 0.32, 0) to Γ. The least direct gap is 3.85 eV, at Γ. Here k is in the reciprocal axes of the conventional cell."]}, "run_times": {"this_calculation": ["r²SCAN+rVV10 single point, 2 runs (12 atoms): 8 s (300 k-points) and 13 s (72 k-points, spin-polarised) on 4 vCPUs.", "r²SCAN+rVV10 relaxation (12 atoms, 72 k-points, 5 steps): 6 s on 4 vCPUs (AMD EPYC 9R45).", "r²SCAN+rVV10 single point with band energies, 3 runs (12 atoms, 96 k-points): from 5 s (bands at 6 k-points) to 16 s (bands at 31 k-points) on 4 vCPUs, summing to 32 s.", "Together these used 3.9 vCPU-minutes."]}}